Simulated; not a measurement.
{"formula": "TaMnGe", "space_group": "Pnma", "property": "electric field gradients and quadrupole couplings", "method": {"name": "r²SCAN", "program": "dft", "known_error": "In our tests on 74 crystals, none a known magnet or with a U, 83 quadrupole couplings lay typically 10% from the measured ones, but small ones can be far off, and in four salts with nearly degenerate d orbitals Fe's Mössbauer splittings were mostly 1.6 to 3 times too large."}, "notes": ["The gradients are for atoms at rest. Vzz is the tensor's principal value of largest size. A coupling is the size of eQVzz/h, for the isotope's tabulated quadrupole moment Q (Stone, IAEA, INDC(NDS)-0833, 2021).", "Spin–orbit coupling is left out, which can move the gradients at and beside Ta. In our tests it moved some heavy elements' by next to nothing, and Bi's in Bi₂Se₃ by over half.", "The gradients are those of the magnetic state, whose order, uneven filling of the orbitals or slight distortion can give a site a gradient or an asymmetry that the structure's symmetry forbids. Where it makes a site's atoms differ, the largest is given. An NQR line leaves out the hyperfine field of that order, which would split it.", "The remaining notes are on the crystal's structure and ground state.", "r²SCAN can give a metal moments that are too large, or that the real one lacks, and can choose the wrong order."], "caution": "Some of these results are doubtful; see the notes after them.", "structure": {"cell": {"a": 6.414, "b": 3.598, "c": 7.644}, "sites": [["Ta", "4c", 0.0409, 0.25, 0.1734], ["Mn", "4c", 0.1365, 0.25, 0.5621], ["Ge", "4c", 0.258, 0.25, 0.8691]], "relaxed_in": "r²SCAN", "starting_structure": "a calculated one from the Open Quantum Materials Database"}, "values": {"sites": {"Ta": {"Vzz_1e21_V_per_m2": -7.02, "asymmetry": 0.36, "isotope": "181Ta", "quadrupole_coupling_size_MHz": 538, "highest_NQR_line_MHz": 114}, "Mn": {"Vzz_1e21_V_per_m2": 1.88, "asymmetry": 0.77, "Vzz_axis": "at 48° to its shortest bond (to Ge)", "isotope": "55Mn", "quadrupole_coupling_size_MHz": 15.0, "highest_NQR_line_MHz": 4.13}, "Ge": {"Vzz_1e21_V_per_m2": -1.34, "asymmetry": 0.9, "isotope": "73Ge", "quadrupole_coupling_size_MHz": 6.35, "highest_NQR_line_MHz": 0.984}}}, "ground_state": {"method": "r²SCAN", "program": "dft", "energy_above_hull_meV_per_atom": 0, "magnetic_order": "ferromagnetic"}, "notes_on_the_results": {"notes": ["By Löwdin's projections, Mn's d orbitals hold 5.87 electrons, and dxy + dx²−y² − (dxz + dyz)/2 − dz² is +0.07, with z along the axis of Vzz. These counts move charge from anions to cations, so they compare only between sites with like neighbours, and to about 0.03 electron. A positive imbalance makes Vzz more positive, but uneven p orbitals, which aren't counted, often outweigh it.", "At Ta and Ge, a coarser mesh of k-points may change the gradient by up to a quarter, or by 0.04 × 10²¹ V/m² where it is small.", "Where the asymmetry is near 1, Vzz's sign and axis say little."]}, "run_times": {"this_property": ["r²SCAN single point with electric field gradients, 2 runs (12 atoms, spin-polarised): 21 s (500 k-points) and 83 s (1,008 k-points) on 16 vCPUs.", "r²SCAN single point (12 atoms, 500 k-points, spin-polarised): 46 s on 16 vCPUs (Intel Xeon).", "Together these used 40 vCPU-minutes."]}}